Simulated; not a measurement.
{"formula": "ScHf2NbCo8", "space_group": "R3m", "property": "relaxed structure and formation energy", "method": {"name": "r²SCAN", "program": "dft", "known_error": "On magnetic metals in our tests, it missed measured formation enthalpies by 0.08 eV per atom and volumes by 2% on average. Its competing phases and elements may have used any of our builds. Put on one zero, their energies agreed within 0.13 meV per atom in nine of ten, but about one magnetic run in fifty ended in another state."}, "notes": ["A learned potential took the relaxation's first steps, and DFT finished it. No distortion of lower symmetry was looked for, except any that an order of spins or orbitals brings, so the crystal may be unstable against one.", "The values with spin–orbit coupling rest on a further run, with no atom moved and the spins started along c. All the others leave it out.", "The hull is built from a list of measured and predicted phases of these elements, in the same method. Most of those were relaxed by a learned potential and then loosely by DFT, which in a few left the potential's cell as it was.", "In our tests the cohesive energies of 22 transition metals missed by 0.4 eV per atom on average, and a compound carries its elements' errors in proportion.", "The states at the Fermi level are averaged over about 0.1 eV.", "A label such as Hf1 counts that element's sites, in the structure's order.", "Our list of phases has no other structure of this formula, so none was compared.", "r²SCAN puts the magnetic metals Cr, Fe and Co too low in energy beside many of their compounds, so one that has been made can seem unstable, most of all where that element is among its competing phases. In our tests, the formation energies of CoSb, Co₂P, Zr₂Co, HfCo₂, FeGe, FeSi and Cr₃Si lay about 0.1 to 0.2 eV per atom above measured ones, but those of Pt's alloys with Cr or Fe (CrPt₃, FePt, FePt₃ and Fe₃Pt) lay about as far below.", "r²SCAN can give a metal moments that are too large, or that the real one lacks, and can choose the wrong order."], "structure": {"cell": {"a": 4.849, "c": 23.739}, "sites": [["Sc", "3a", 0, 0, 0], ["Hf", "3a", 0, 0, 0.375], ["Hf", "3a", 0, 0, 0.5018], ["Nb", "3a", 0, 0, 0.876], ["Co", "3a", 0, 0, 0.1885], ["Co", "3a", 0, 0, 0.6885], ["Co", "9b", 0.1663, 0.8337, 0.7726], ["Co", "9b", 0.1674, 0.8326, 0.2709]], "relaxed_in": "r²SCAN", "before_relaxation": {"source": "a calculated one, made by putting other elements into a structure from the Materials Project or the Crystallography Open Database and relaxing it with the learned potential PET-OMat", "space_group": "R3m", "cell": {"a": 4.822, "c": 23.652}, "sites": [["Sc", "3a", 0, 0, 0], ["Hf", "3a", 0, 0, 0.3744], ["Hf", "3a", 0, 0, 0.5015], ["Nb", "3a", 0, 0, 0.8774], ["Co", "3a", 0, 0, 0.1878], ["Co", "3a", 0, 0, 0.6879], ["Co", "9b", 0.1661, 0.8339, 0.7724], ["Co", "9b", 0.168, 0.832, 0.2705]]}}, "values": {"formation_energy_eV_per_atom": -0.202, "energy_above_hull_meV_per_atom": 43, "cohesive_energy_eV_per_atom": 5.29, "band_gap_eV": 0.0, "states_at_fermi_level_per_eV_per_atom": 0.7, "unenhanced_sommerfeld_coefficient_mJ_per_K2_per_mol_of_atoms": 1.65, "density_g_per_cm3": 9.96, "volume_Å3_per_atom": 13.42, "magnetic_order": "ferromagnetic", "kind_of_order_is_decided_in_this_method": true, "net_moment_μB_per_formula_unit": 8.55, "formation_energy_with_spin_orbit_eV_per_atom": -0.206, "band_gap_with_spin_orbit_eV": 0.0, "states_at_fermi_level_with_spin_orbit_per_eV_per_atom": 0.69, "dimensions_of_bonding": 3, "is_polar": true, "nearest_neighbours_Å": {"Co–Co": 2.41, "Hf–Co": 2.8, "Nb–Co": 2.82, "Sc–Co": 2.84}, "neighbours": {"Sc": "12 Co (6 at 2.84, 3 at 2.85 and 3 at 2.88 Å), 1 Nb at 2.94 Å and 3 Hf at 2.97 Å", "Hf1": "12 Co (6 at 2.84 and 6 at 2.87 Å), 3 Sc at 2.97 Å and 1 Hf at 3.01 Å", "Hf2": "12 Co (3 at 2.80 and 9 at 2.84 Å), 3 Nb at 2.96 Å and 1 Hf at 3.01 Å", "Nb": "12 Co (3 at 2.82, 6 at 2.83 and 3 at 2.84 Å), 1 Sc at 2.94 Å and 3 Hf at 2.96 Å", "Co1": "6 Co at 2.41 Å, 3 Hf at 2.84 Å and 3 Nb at 2.84 Å [icosahedron]", "Co2": "6 Co at 2.44 Å, 3 Hf at 2.84 Å and 3 Sc at 2.85 Å [icosahedron]", "Co3": "6 Co at 2.41 to 2.44 Å, 1 Nb at 2.82 Å, 4 Hf (2 at 2.84 and 2 at 2.87 Å) and 1 Sc at 2.88 Å [icosahedron]", "Co4": "6 Co (3 at 2.41 and 3 at 2.44 Å), 2 Hf at 2.80 and 2.84 Å, 2 Nb at 2.83 Å and 2 Sc at 2.84 Å [icosahedron]"}, "lowest_mixture_of_other_formulas": [{"formula": "Hf6Co23", "space_group": "Fm-3m", "share_of_atoms": 0.452, "formation_energy_eV_per_atom": -0.211, "structure_is_from": "the Materials Project"}, {"formula": "ScCo2", "space_group": "Fd-3m", "share_of_atoms": 0.206, "formation_energy_eV_per_atom": -0.275, "structure_is_from": "the Materials Project"}, {"formula": "ScHf5Co6", "space_group": "Immm", "share_of_atoms": 0.176, "formation_energy_eV_per_atom": -0.409, "structure_is_by_analogy": true}, {"formula": "NbCo", "space_group": "Pm-3m", "share_of_atoms": 0.167, "formation_energy_eV_per_atom": -0.127, "structure_is_from": "the Materials Project"}], "energy_above_that_mixture_meV_per_atom": 43}, "notes_on_the_results": {"notes": ["The formation energy is relative to hcp Sc (ferromagnetic in r²SCAN, unlike the real metal; the moments lower that metal by about 40 meV per Sc atom), hcp Hf, bcc Nb and ferromagnetic fcc Co (lower in r²SCAN than its usual form)."]}, "run_times": {"relaxation_and_ground_state": ["The learned potential PET-OMat, first guess at the structure, which DFT may not use (12 atoms): 7 s on 4 vCPUs (Intel Xeon).", "r²SCAN single point, 3 runs (12 atoms, spin-polarised): from 81 s (64 k-points) to 6.4 min (242 k-points, light settings) on 4 vCPUs (Intel Xeon), summing to 9.2 min.", "r²SCAN single point, 3 runs (12 atoms, 242 k-points, spin-polarised, light settings): 27 to 45 s each on one H100 GPU, summing to 1.7 min.", "r²SCAN single point, 4 runs (24 atoms, 121 k-points, spin-polarised, light settings): 3.1 to 4.5 min each on 16 vCPUs (Intel Xeon), summing to 15 min.", "r²SCAN relaxation, 2 runs (12 atoms, 256 k-points, spin-polarised): 1.7 min (7 steps) and 1.8 min (6 steps) on 4 vCPUs (Intel Xeon 6975P-C).", "r²SCAN relaxation (24 atoms, 128 k-points, spin-polarised, 7 steps): 7 s on one H100 GPU.", "r²SCAN relaxation, 2 runs (12 atoms, spin-polarised): 54 s (500 k-points, 3 steps) and 65 s (240 k-points, 5 steps) on 16 vCPUs (AMD EPYC).", "r²SCAN single point, 13 runs: from 19 s (12 atoms, 242 k-points, light settings) to 2.3 min (12 atoms, 784 k-points, spin-polarised) on 4 vCPUs, summing to 14 min.", "r²SCAN single point, 3 runs (spin-polarised): from 17 s (12 atoms, 500 k-points) to 3.0 min (24 atoms, 392 k-points) on 16 vCPUs, summing to 3.9 min.", "r²SCAN single point, with its SCF unconverged, 7 runs (spin-polarised, light settings): from 5.5 min (24 atoms, 121 k-points) to 10 min (12 atoms, 242 k-points) on 4 vCPUs, summing to 56 min.", "r²SCAN relaxation, with its SCF unconverged (12 atoms, 256 k-points, spin-polarised): 30 s on one H100 GPU.", "r²SCAN relaxation (12 atoms, 256 k-points, spin-polarised, 8 steps): 9.3 min on one H100 GPU.", "r²SCAN single point with band energies (12 atoms, 500 k-points, bands at 392 k-points, spin-polarised): 77 s on 16 vCPUs (AMD EPYC).", "r²SCAN single point with density of states (12 atoms, 108 k-points, 864-point k-mesh for the density of states, spin-polarised): 49 s on 16 vCPUs (Intel Xeon).", "r²SCAN+SOC single point with density of states (12 atoms, 108 k-points, 864-point k-mesh for the density of states): 50 s on one H100 GPU.", "Together these used 12 vCPU-hours and 12 min of an H100."]}}